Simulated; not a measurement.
{"formula": "CaCu2GeSi", "space_group": "I4mm", "property": "orbital make-up of the electronic states", "method": {"name": "r²SCAN, with Löwdin's projections of the states", "program": "our DFT code", "known_error": "In our tests on 61 crystals, our DFT code and VASP agreed within 0.05 eV on a centre and 1 point on a share nine times in ten, but another choice of orbitals often changes a share by 10 to 60% of itself, and typically moves a centre by 0.1 eV, or by 0.3 for an early metal's d and 0.7 for a metal's p."}, "notes": ["Our DFT code projects the states on free atoms' orbitals, made orthogonal by Löwdin's method, and our own script averages over energy, so counts and shares are approximate.", "A shell's centre is the mean energy of the middle 80% of its filled states, over all its element's atoms, and its marks are the means around their 10% and 90% points. Its count includes its share of the bonds, so a formally empty shell has one too.", "Energies are from the Fermi level, and states are counted down to −12 eV, or −17 for Ge 4s, Ge 4p and Si 3p. A shell may have gaps between its marks, so its centre is a mean and needn't be a level. Weight in a distant band can pull a mark far out, and the centre too.", "Densities of states are of both spins, and are converged to about 5%, except beside narrow peaks and in dips. Those at the Fermi level are averaged over about 0.1 eV, so beside a steep edge they take in its tail.", "The rest of the states lies in shells that aren't named, such as most elements' outer s, or in no orbital, as between the atoms. Most metals' empty p shells aren't projected on, so their neighbours' counts and shares take in part of that weight.", "The empty d shell of Ca is projected on for the shares, and not for the counts.", "The d shell of Ca is wide enough to take in part of the neighbours' states, so its weight at the Fermi level can be too high."], "structure": {"cell": {"a": 4.072, "c": 10.021}, "sites": [["Ca", "2a", 0, 0, 0], ["Cu", "4b", 0, 0.5, 0.2455], ["Ge", "2a", 0, 0, 0.3816], ["Si", "2a", 0, 0, 0.6237]], "relaxed_in": "r²SCAN", "starting_structure": "a calculated one from the Open Quantum Materials Database"}, "values": {"filled_shells": {"Cu 3d": {"electrons_per_atom": 9.7, "centre_eV": -3.48, "lower_mark_eV": -4.4, "upper_mark_eV": -2.3}, "Ge 4s": {"electrons_per_atom": 1.5, "centre_eV": -8.9, "lower_mark_eV": -10.6, "upper_mark_eV": -3.0}, "Ge 4p": {"electrons_per_atom": 3.6, "centre_eV": -3.04, "lower_mark_eV": -6.2, "upper_mark_eV": -0.6}, "Si 3p": {"electrons_per_atom": 3.5, "centre_eV": -3.17, "lower_mark_eV": -6.3, "upper_mark_eV": -0.7}}, "states_at_the_fermi_level_per_eV_per_atom": 0.29, "mean_states_per_eV_per_atom_in_ranges_from_the_fermi_level": {"−1.5 to 0 eV": 0.45, "−0.3 to 0 eV": 0.32, "0 to 0.3 eV": 0.28, "0 to 1.5 eV": 0.22}, "shares_at_the_fermi_level_percent": {"Ge 4p": 27, "Si 3p": 24, "Cu 3d": 17, "Ca 3d": 16, "Ge 4s": 2, "the rest": 13}, "states_at_the_fermi_level_per_eV_per_atom_of_its_element": {"Ca 3d": 0.23, "Cu 3d": 0.12, "Ge 4s": 0.036, "Ge 4p": 0.4, "Si 3p": 0.35}}, "ground_state": {"method": "r²SCAN", "program": "our DFT code", "energy_above_hull_meV_per_atom": 1, "magnetic_order": "none"}, "notes_on_the_results": {"notes": ["Within 1.5 eV of the Fermi level the density of states, per eV and atom and averaged over about 0.1 eV, is highest (0.56) at −1.20 eV. It stays above half of that from −2.38 to +0.23 eV, which reaches beyond those 1.5 eV. Within 1.5 eV of the Fermi level it is lowest (0.12) at the upper end of that range."]}, "run_times": {"this_property": ["Our DFT code, r²SCAN single point with density of states, 2 runs (5 atoms, 10×10×10 k-mesh, 17×17×17 k-mesh for the density of states): 48 to 49 s each on 4 vCPUs (AMD EPYC).", "Of these, the runs added for the analysis of the shells (methods run: r²SCAN) used 3.2 vCPU-minutes.", "Of these, the runs added for the analysis of the Fermi level (methods run: r²SCAN) used 3.3 vCPU-minutes.", "A calculation may also rest on runs that weren't added for it."]}}